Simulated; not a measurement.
{"film": "amorphous In–Zn oxide (In:Zn = 2:1)", "defect": "one added H", "series": "Added H atoms in amorphous In–Zn oxide (In:Zn = 2:1), from site to site", "method": "Plane-wave PAW DFT in our DFT code, at the one k-point (¼, ¼, ¼) and at the film's own fixed lattice. r²SCAN found the structures, with the middle of a smooth cutoff at 330 eV in the searches and then at 540 eV. HSE06, DD-PBE0 and HISS are single points at those structures, at 510 eV. DD-PBE0 has 1/ε∞ = 0.246 of exact exchange, by the film's calculated ε∞, and HISS is a double range-separated hybrid. An even number of electrons was relaxed without spin, and then tested for a lower magnetic state in r²SCAN, but in the hybrids only at saddles with a narrow gap. \"HSE06, relaxed\" is no single point, but has each structure converged again in HSE06. At each charge DFT relaxed starting structures about the site, and for a full shell that stayed there a learned potential proposed more. The lowest form at the site was taken, which needn't be the lowest in the cell. Where hops were searched, it then settled, step by step, into any lower minimum that it reaches with its electrons kept, either over less than 0.2 eV or, if that minimum is no hop away, by a way no higher than its lowest hop. Values are for the settled form unless they say otherwise. H was searched throughout one sphere, of radius 3.5 Å about an O, so its forms lie at different places. At +1 it's a hydroxyl. At −1 it was searched as H⁻ on metal, and separately as a hydroxyl beside two electrons that metals trap within 4.2 Å of the H, and a level takes the lower of those in each method unless it says otherwise. That second search mostly began by drawing two metals together as the O between them made way. It had no learned potential, hops or settling, so how fast its form arises is unknown, and charge 0 wasn't started from it. A hop moves an O or H by over 1.5 Å to another site, or changes what an H is bonded to. It keeps any trapped electrons at every minimum and saddle on its way, and in r²SCAN has a barrier back of at least 0.15 eV. Its barrier is r²SCAN's highest saddle over the start, with no zero-point energy or correction for images. Where it has several, those within 0.1 eV of that one were tested too, and some lower ones, as where its prefactor is large. Its rate adds the waiting time over any of them that lengthens the wait by a quarter or more in some method. An untested one may still be the slowest. A rate is along that one way, and counts no time in any minimum but the start. A hop's end may fall further. A single hop may be undone, so these aren't the activation energies of diffusion. Climbing-image nudged elastic bands (NEBs) ran towards the likeliest neighbouring minima. A saddle was sought at each hump, and any that converged was relaxed down both sides, until saddles, or NEBs with no hump, joined the two ends, or a few rounds had run. The lowest hops found are given, with each sort of end in turn. Rates are from harmonic transition-state theory with quantum modes and no thermal expansion, times Skodje and Truhlar's tunnelling factor for a parabolic barrier. A prefactor is one saddle's rate divided by exp(−barrier/kT), so it includes the zero-point energy, which the barrier leaves out. Every method's rate has r²SCAN's prefactor, in which any other mode within 15 cm⁻¹ of zero counts as 15. The modes are the whole cell's, at the lower cutoff. Structures and charges are r²SCAN's. In, Ga and Zn count as bonded to O within 2.65, 2.35 and 2.5 Å, and to H within 2.45, 2.2 and 2.25. A bond to O is broken or made if it passes that by 0.15 Å on both sides. Coordinates are in Å from the O, the vacant site, the H or the middle of two H.", "film's_making": "The film is modelled by 8 cubic, periodic and stoichiometric cells of 168 atoms, with no surface and no hydrogen of their own. A learned potential cooled each from a melt, at 30 K/ps from 1,900 to 700 K, at no pressure. Most compositions were cooled more slowly, but those like this one then tend to crystallise. r²SCAN relaxed the cells to zero pressure, though a cube keeps a shear stress of about 1 GPa, and aged them: it put a vacancy (neutral, and +2) or a proton at each O, or a hydride beside each metal atom, relaxed, undid that and relaxed again, and kept any form that was over 0.04 eV lower with no O–O or metal–metal bond. A wider search can still find lower ones. A sputtered or ALD film isn't made so, and its structure may differ.", "known_errors": "At 34 sites r²SCAN's search was repeated with twice the effort and another seed. Of their 50 lowest barriers, 37 stayed within 0.05 eV. The rest moved by a median of 24%, and three several-fold, mostly as the defect began in another form. At the full cutoff and with opposite finite differences, 12 hops' r²SCAN prefactors moved by 0.08 of a decade (root mean square; 20%), but the harmonic approximation itself wasn't tested. Converged again in cells eight times as large, in r²SCAN at the lower cutoff, 61 barriers moved by 0.10 eV (root mean square; 12% of their mean), and most where the defect rearranges the film widely. Nine more had saddles whose filled level lay over r²SCAN's conduction edge or within 0.3 eV of it, and at least four of those ionised. Even with their electrons kept at the defect, the nine fell by 25% on average (17% in HSE06 at those structures), and two by over 75%. At the same structures, 31 r²SCAN barriers differed in VASP by 0.05 eV (root mean square; 6%). Against the RPA at the same structures, 36 barriers of defects with H were on average 12% lower in r²SCAN, and 7 to 8% in HSE06 and DD-PBE0, while HISS's scattered by 12%. For 24 of bare vacancies, the root mean square difference was 5% in HSE06 and DD-PBE0, 10% in r²SCAN and 14% in HISS. ", "lab_check": "We found no measurement of single hops in a film, or of H⁻'s, so only H⁺'s long-range diffusion was tested. For H⁺ in crystalline In₂O₃, HSE06's diffusivity at 450 °C was 6 times the measured one, within our bar of 30 times, but its activation energy was 44% (0.21 eV) too high, which misses our bar of 25%. In amorphous InGaZnO₄, HSE06's diffusivity (a geometric mean of eight cells) was off from four measured ones by a factor of 12 (from the logarithms' root mean square), within the bar of 30, being about 12 times too low at 100 °C and 19 times too high at 400. Its activation energy was 54% (0.44 eV) over the slope through those four, which misses the bar of 25%, and the other methods' were 46 to 68% over. The search was widened after the first comparison, in which HSE06 had a factor of 14 and 61%. The four are from one study, by way of a later paper's figure, of films rich in H whose ratio we took to be 1:1:1, and don't lie on one line: deuterium's slope up to 200 °C is 0.89 eV, and H's from 300 °C is 1.29. In crystalline ZnO, where we set no bar as measured slopes disagree, HSE06's diffusivity at 300 °C was about 85 times two measured ones, which traps may lower. Models of films' anneals and transistors' drift that were built on like calculations have missed their tests against measurements.", "cell": {"atoms": "In48 Zn24 O96", "side_Å": 13.03, "film's_density_g/cm³": 6.48}, "site": "cell 3, site 109, an O that was chosen at random, apart from its cell's others", "charges": [{"charge": "+1", "start": {"hydrogen_is": "a hydroxyl", "hydrogen": [{"nearest_O_Å": 0.971, "next_O_Å": 2.13, "between_those_O_Å": 3.0, "nearest_O's_metals": "In at 2.25 Å (5 O), In at 2.29 Å (6 O), In at 2.32 Å (6 O)", "Bader_charge_e": 0.58}]}, "search": "18 relaxations at neighbouring places, 34 NEBs and 37 saddles", "hops": [{"hop": "the proton moves to another O", "saddles_on_the_way": 2, "H_moves_Å": [4.1], "film's_change": {"furthest_move": "O by 0.52 Å", "move_over_0.5_Å": "1 O", "bonds_broken": "2 In–O"}, "saddle": {"its_unstable_mode_moves_most": "H", "hydrogen": [{"nearest_O_Å": 1.176, "next_O_Å": 1.28, "between_those_O_Å": 2.43, "nearest_O's_metals": "In at 2.07 Å (6 O), In at 2.18 Å (6 O), In at 2.44 Å (6 O)", "Bader_charge_e": 0.58}], "atoms_within_3.5_Å_of_the_moving_H_xyz": "H 0.00 0.00 0.00; O -0.36 -1.12 -0.07; O 0.06 1.28 -0.04; In -1.98 0.00 -0.71; In 1.79 1.11 1.30; O 1.00 -0.81 2.22; O -1.94 0.43 1.66; In 1.58 -2.04 0.29; O 2.65 -0.23 -0.11; In -1.06 -1.34 2.26; In -1.19 2.36 1.33; O -1.64 0.59 -2.76; O 1.79 1.55 -2.56; Zn -0.12 1.91 -2.93", "imaginary_wavenumber_cm⁻¹": 832}, "end": {"hydrogen_is": "a hydroxyl", "hydrogen": [{"nearest_O_Å": 0.984, "next_O_Å": 1.76, "between_those_O_Å": 2.72, "nearest_O's_metals": "In at 2.08 Å (6 O), In at 2.23 Å (6 O)", "Bader_charge_e": 0.6}]}, "end_over_the_start_eV": {"r²SCAN": 0.29, "HSE06": 0.32, "DD-PBE0": 0.32, "HISS": 0.41}, "barrier_eV": {"r²SCAN": 0.97, "HSE06": 0.97, "DD-PBE0": 0.97, "HISS": 1.05, "HSE06, relaxed": 0.96}, "barrier's_range_across_methods": {"eV": 0.09, "percent_of_their_mean": 9}, "zero-point_change_eV": -0.1, "other_saddles_that_slow_it": [{"over_r²SCAN's_highest_eV": {"r²SCAN": -0.08, "HSE06": -0.06, "DD-PBE0": -0.06, "HISS": -0.05}, "imaginary_wavenumber_cm⁻¹": 274, "zero-point_change_eV": -0.02, "prefactor_THz": {"100 °C": 11.0, "250 °C": 11.0, "400 °C": 11.0}}], "rates": {"100 °C": {"prefactor_THz": 82.0, "log10_of_the_rate_per_second": {"r²SCAN": 0.6, "HSE06": 0.5, "DD-PBE0": 0.4, "HISS": -0.7, "HSE06, relaxed": 0.5}, "range_in_decades": 1.3, "H's_rate_over_D's": 2.1}, "250 °C": {"prefactor_THz": 35.0, "log10_of_the_rate_per_second": {"r²SCAN": 4.0, "HSE06": 3.9, "DD-PBE0": 3.9, "HISS": 3.1, "HSE06, relaxed": 4.0}, "range_in_decades": 0.9, "H's_rate_over_D's": 1.9}, "400 °C": {"prefactor_THz": 21.0, "log10_of_the_rate_per_second": {"r²SCAN": 5.9, "HSE06": 5.8, "DD-PBE0": 5.8, "HISS": 5.2, "HSE06, relaxed": 5.9}, "range_in_decades": 0.7, "H's_rate_over_D's": 1.8}}, "notes": ["At the end, relaxing in HSE06 led to another structure, with a move of 0.6 Å, so that has no value.", "Its rates, and H's over D's (in r²SCAN), count the other saddle given too, while the barrier and the prefactor beside them are those of r²SCAN's highest alone. A height over it is from single points at both saddles, as the search left them, with spin tested only at a narrow gap. Relaxed HSE06 takes HSE06's."]}, {"hop": "the proton moves to another O", "saddles_on_the_way": 2, "H_moves_Å": [2.07], "film's_change": {"furthest_move": "Zn by 0.29 Å"}, "saddle": {"its_unstable_mode_moves_most": "H", "hydrogen": [{"nearest_O_Å": 1.208, "next_O_Å": 1.27, "between_those_O_Å": 2.45, "nearest_O's_metals": "Zn at 2.00 Å (4 O), In at 2.14 Å (6 O), In at 2.29 Å (6 O)", "Bader_charge_e": 0.6}], "atoms_within_3.5_Å_of_the_moving_H_xyz": "H 0.00 0.00 0.00; O 0.47 -0.68 0.88; O -0.22 0.60 -1.09; In 0.19 -1.37 -1.82; Zn 2.40 -0.38 0.48; O -2.08 0.79 1.12; In -0.37 0.50 2.46; In 0.97 2.57 -0.11; O 2.29 -0.81 -1.39; Zn -2.03 1.18 -1.68; In -0.52 -2.67 1.41; O 1.19 2.04 2.02; O -0.11 -3.09 -0.66; O 2.84 1.60 -0.09", "imaginary_wavenumber_cm⁻¹": 979}, "end": {"hydrogen_is": "a hydroxyl", "hydrogen": [{"nearest_O_Å": 0.993, "next_O_Å": 1.84, "between_those_O_Å": 2.79, "nearest_O's_metals": "Zn at 2.05 Å (4 O), In at 2.18 Å (6 O), In at 2.33 Å (6 O)", "Bader_charge_e": 0.59}]}, "end_over_the_start_eV": {"r²SCAN": 0.83, "HSE06": 0.78, "DD-PBE0": 0.78, "HISS": 0.81, "HSE06, relaxed": 0.78}, "barrier_eV": {"r²SCAN": 0.99, "HSE06": 0.96, "DD-PBE0": 0.97, "HISS": 1.06, "HSE06, relaxed": 0.96}, "barrier's_range_across_methods": {"eV": 0.1, "percent_of_their_mean": 10}, "zero-point_change_eV": -0.11, "rates": {"100 °C": {"prefactor_THz": 130.0, "log10_of_the_rate_per_second": {"r²SCAN": 0.8, "HSE06": 1.1, "DD-PBE0": 1.0, "HISS": -0.2, "HSE06, relaxed": 1.1}, "range_in_decades": 1.3, "H's_rate_over_D's": 3.6}, "250 °C": {"prefactor_THz": 44.0, "log10_of_the_rate_per_second": {"r²SCAN": 4.1, "HSE06": 4.4, "DD-PBE0": 4.3, "HISS": 3.4, "HSE06, relaxed": 4.4}, "range_in_decades": 0.9, "H's_rate_over_D's": 2.7}, "400 °C": {"prefactor_THz": 24.0, "log10_of_the_rate_per_second": {"r²SCAN": 6.0, "HSE06": 6.2, "DD-PBE0": 6.1, "HISS": 5.5, "HSE06, relaxed": 6.2}, "range_in_decades": 0.7, "H's_rate_over_D's": 2.2}}}, {"hop": "the proton moves to another O", "saddles_on_the_way": 1, "H_moves_Å": [3.29], "film's_change": {"furthest_move": "O by 1.07 Å", "move_over_0.5_Å": "1 O", "bonds_broken": "1 In–O"}, "saddle": {"its_unstable_mode_moves_most": "H", "hydrogen": [{"nearest_O_Å": 0.969, "next_O_Å": 2.22, "between_those_O_Å": 3.08, "nearest_O's_metals": "In at 2.15 Å (6 O), In at 2.23 Å (5 O), Zn at 2.44 Å (4 O)", "Bader_charge_e": 0.55}], "atoms_within_3.5_Å_of_the_moving_H_xyz": "H 0.00 0.00 0.00; O 0.47 0.36 0.76; Zn -1.91 0.82 0.51; O -1.95 -0.27 -1.03; Zn -0.68 -1.83 -1.15; In 2.40 -0.55 0.44; O 1.26 -2.11 -0.79; In 0.72 2.58 0.73; O -0.65 -2.23 1.65; O -1.25 2.59 0.27; O 0.12 1.73 -2.41; O 2.81 0.34 -1.42; Zn 1.74 -0.90 -2.49; O -0.04 -1.36 -3.07; O -2.40 0.69 2.31; O 2.73 1.71 1.18", "imaginary_wavenumber_cm⁻¹": 282}, "end": {"hydrogen_is": "a hydroxyl", "hydrogen": [{"nearest_O_Å": 0.995, "next_O_Å": 1.8, "between_those_O_Å": 2.76, "nearest_O's_metals": "Zn at 2.09 Å (4 O), In at 2.17 Å (6 O), In at 2.27 Å (5 O)", "Bader_charge_e": 0.61}]}, "end_over_the_start_eV": {"r²SCAN": 0.8, "HSE06": 0.85, "DD-PBE0": 0.85, "HISS": 0.99, "HSE06, relaxed": 0.81}, "barrier_eV": {"r²SCAN": 1.2, "HSE06": 1.26, "DD-PBE0": 1.26, "HISS": 1.36, "HSE06, relaxed": 1.26}, "barrier's_range_across_methods": {"eV": 0.17, "percent_of_their_mean": 13}, "zero-point_change_eV": -0.05, "rates": {"100 °C": {"prefactor_THz": 110.0, "log10_of_the_rate_per_second": {"r²SCAN": -2.1, "HSE06": -3.0, "DD-PBE0": -2.9, "HISS": -4.4, "HSE06, relaxed": -3.0}, "range_in_decades": 2.3, "H's_rate_over_D's": 1.3}, "250 °C": {"prefactor_THz": 100.0, "log10_of_the_rate_per_second": {"r²SCAN": 2.5, "HSE06": 1.8, "DD-PBE0": 1.9, "HISS": 0.9, "HSE06, relaxed": 1.8}, "range_in_decades": 1.6, "H's_rate_over_D's": 1.3}, "400 °C": {"prefactor_THz": 94.0, "log10_of_the_rate_per_second": {"r²SCAN": 5.0, "HSE06": 4.5, "DD-PBE0": 4.5, "HISS": 3.8, "HSE06, relaxed": 4.5}, "range_in_decades": 1.3, "H's_rate_over_D's": 1.3}}}]}, {"charge": "−1", "start": {"hydrogen_is": "H on metal", "hydrogen": [{"nearest_O_Å": 2.621, "its_metals": "In at 1.81 Å (5 O), In at 1.91 Å (4 O)", "Bader_charge_e": -0.43}]}, "search": "22 relaxations at neighbouring places, 15 NEBs and 19 saddles", "ionising": "It can give electrons to the conduction band, as it becomes a hydroxyl. In r²SCAN the lowest such way found has its top 1.25 eV over the start. That is only an upper bound, and has no rate, since the band lies well over its true edge at this k-point.", "hops": [{"hop": "H moves among the metals", "saddles_on_the_way": 2, "H_moves_Å": [3.34], "film's_change": {"furthest_move": "O by 1.27 Å", "move_over_0.5_Å": "5 O, 1 In and 1 Zn", "bonds_broken": "3 In–O and 2 Zn–O", "bonds_made": "3 In–O and 1 Zn–O"}, "saddle": {"its_unstable_mode_moves_most": "H", "hydrogen": [{"nearest_O_Å": 2.606, "its_metals": "In at 2.41 Å (5 O)", "Bader_charge_e": -0.52}], "atoms_within_3.5_Å_of_the_moving_H_xyz": "H 0.00 0.00 0.00; In -0.31 1.09 -2.13; O -1.16 -0.88 -2.16; O 1.59 1.61 -1.40; In 2.22 -1.45 0.35; O 2.15 0.01 1.79; O -1.81 -2.20 0.27; In -2.72 -0.57 -0.72; Zn 0.63 0.07 2.87; In -1.76 2.35 0.50; In -0.26 -2.59 -1.49; O -0.91 1.59 2.47; O -2.34 1.53 -1.41; O 1.81 -2.05 -1.60; In 2.64 1.71 0.58; O -3.09 0.68 0.99; Zn -0.63 -2.88 1.77", "imaginary_wavenumber_cm⁻¹": 541}, "end": {"hydrogen_is": "H on metal", "hydrogen": [{"nearest_O_Å": 2.445, "its_metals": "Zn at 1.82 Å (5 O), In at 1.83 Å (4 O)", "Bader_charge_e": -0.46}]}, "end_over_the_start_eV": {"r²SCAN": 0.04, "HSE06": 0.19, "DD-PBE0": 0.19, "HISS": 0.35, "HSE06, relaxed": 0.19}, "barrier_eV": {"r²SCAN": 1.08, "HSE06": 1.26, "DD-PBE0": 1.25, "HISS": 1.52, "HSE06, relaxed": 1.27}, "barrier's_range_across_methods": {"eV": 0.44, "percent_of_their_mean": 34}, "zero-point_change_eV": -0.13, "rates": {"100 °C": {"prefactor_THz": 1200.0, "log10_of_the_rate_per_second": {"r²SCAN": 0.5, "HSE06": -1.9, "DD-PBE0": -1.8, "HISS": -5.4, "HSE06, relaxed": -2.1}, "range_in_decades": 5.9, "H's_rate_over_D's": 2.8}, "250 °C": {"prefactor_THz": 570.0, "log10_of_the_rate_per_second": {"r²SCAN": 4.4, "HSE06": 2.7, "DD-PBE0": 2.7, "HISS": 0.1, "HSE06, relaxed": 2.5}, "range_in_decades": 4.2, "H's_rate_over_D's": 2.0}, "400 °C": {"prefactor_THz": 390.0, "log10_of_the_rate_per_second": {"r²SCAN": 6.5, "HSE06": 5.2, "DD-PBE0": 5.2, "HISS": 3.2, "HSE06, relaxed": 5.1}, "range_in_decades": 3.3, "H's_rate_over_D's": 1.7}}}, {"hop": "from H on metal to a hydroxyl", "saddles_on_the_way": 1, "H_moves_Å": [2.93], "film's_change": {"furthest_move": "In by 0.58 Å", "move_over_0.5_Å": "1 In", "bonds_broken": "1 In–O"}, "saddle": {"its_unstable_mode_moves_most": "H", "hydrogen": [{"nearest_O_Å": 1.602, "its_metals": "In at 1.86 Å (4 O), In at 2.00 Å (4 O)", "Bader_charge_e": -0.2}], "atoms_within_3.5_Å_of_the_moving_H_xyz": "H 0.00 0.00 0.00; O -1.53 0.09 -0.47; In 0.35 0.59 1.73; In 1.61 -0.51 -1.08; In -0.97 -2.32 0.39; O 0.92 1.22 -2.08; O -1.12 -1.10 2.08; O 0.73 -2.42 -0.87; O 1.11 2.42 0.86; In -1.19 0.65 -2.52; Zn -2.78 1.59 -0.13; Zn 1.63 2.85 -1.12; O -0.40 -1.24 -3.22", "imaginary_wavenumber_cm⁻¹": 990}, "end": {"hydrogen_is": "a hydroxyl", "hydrogen": [{"nearest_O_Å": 0.972, "next_O_Å": 2.21, "between_those_O_Å": 3.13, "nearest_O's_metals": "Zn at 1.98 Å (4 O), In at 2.18 Å (6 O)", "Bader_charge_e": 0.56}], "trapped_electrons": {"of_the_highest_filled_level": "In with 4 O has 19% (and gains 0.59 e), In with 4 O has 14% (and gains 0.41 e)", "closest_of_those_metals": "In–In at 2.90 Å, against 3.44 in the perfect film"}}, "end_over_the_start_eV": {"r²SCAN": -0.53, "HSE06": -0.63, "DD-PBE0": -0.62, "HISS": -0.5, "HSE06, relaxed": -0.64}, "barrier_eV": {"r²SCAN": 1.11, "HSE06": 1.23, "DD-PBE0": 1.23, "HISS": 1.44}, "barrier's_range_across_methods": {"eV": 0.33, "percent_of_their_mean": 26}, "zero-point_change_eV": -0.07, "rates": {"100 °C": {"prefactor_THz": 580.0, "log10_of_the_rate_per_second": {"HSE06": -1.8, "DD-PBE0": -1.8, "HISS": -4.7}, "range_in_decades": 2.9, "H's_rate_over_D's": 2.5}, "250 °C": {"prefactor_THz": 310.0, "log10_of_the_rate_per_second": {"HSE06": 2.7, "DD-PBE0": 2.6, "HISS": 0.6}, "range_in_decades": 2.1, "H's_rate_over_D's": 1.9}, "400 °C": {"prefactor_THz": 240.0, "log10_of_the_rate_per_second": {"HSE06": 5.2, "DD-PBE0": 5.2, "HISS": 3.6}, "range_in_decades": 1.6, "H's_rate_over_D's": 1.7}}, "notes": ["At the saddle, in r²SCAN, the highest filled level lies over the conduction edge or within 0.3 eV of it, so in a larger cell the band may take its electrons.", "At the saddle, relaxing in HSE06 led to another structure, with a move of 0.5 Å, so that has no value.", "At the end, in r²SCAN, the highest filled level lies over the conduction edge or within 0.3 eV of it, so in a larger cell the band may take its electrons."]}]}], "note_on_the_runs": "A run of rough relaxations has up to four, with the time of all and the steps of the longest.", "run_times": ["rough r²SCAN relaxations of a search, in our DFT code, 5 runs (169 atoms): 270 to 664 s each on 4 vCPUs (AMD EPYC).", "rough r²SCAN bands, with their saddles and descents, in our DFT code, 49 runs (169 atoms): 112 to 1,981 s each on 8 vCPUs (AMD EPYC).", "r²SCAN saddle search and single point, in our DFT code, 6 runs (169 atoms): 217 to 589 s each on 8 vCPUs (AMD EPYC).", "single points in HSE06, DD-PBE0, HISS, with the search for lower states, in our DFT code, 10 runs (169 atoms): 38 to 96 s each on one H200.", "HSE06 saddle search and single point, in our DFT code, 5 runs (169 atoms): 27 to 44 s each on one H200.", "r²SCAN relaxation and single point, in our DFT code, 5 runs (169 atoms): 162 to 202 s each on 8 vCPUs (AMD EPYC).", "HSE06 relaxation and single point, in our DFT code, 5 runs (169 atoms): 21 to 24 s each on one H200.", "the whole cell's rough r²SCAN force constants, by finite differences, in our DFT code, 7 runs (169 atoms): 171 to 249 s each on one H200.", "rough r²SCAN relaxations of a search, in our DFT code, 6 runs (169 atoms): 94 to 347 s each on 8 vCPUs (AMD EPYC).", "the whole cell's rough r²SCAN force constants, by finite differences, in our DFT code (169 atoms): 200 s on one H100.", "single points in r²SCAN, HSE06, DD-PBE0, HISS, with the search for lower states, in our DFT code, 2 runs (169 atoms): 42 to 45 s each on one H100."]}